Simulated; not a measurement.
{"formula": "CaH4C4O6", "space_group": "C222_1", "property": "large polarons", "method": {"name": "r²SCAN, by Fröhlich's model and Feynman's solution of it, from the band masses, the Born charges and the vibrations at Γ", "program": "dft", "known_error": "In our tests on six simple semiconductors and halides, the electrons' coupling lay within 20% of the value that follows from measurements in five (listed by Devreese, arXiv:cond-mat/0004497) and was half of it in CuCl (whose measured phonon we took from memory), and holes, edges of d or f bands and compounds of Pb, Bi or Po weren't tested."}, "notes": ["Masses are in electron masses, at the polar phonons' energy from each band edge, and α is the Fröhlich coupling. The model leaves out short-range forces, which can trap a carrier whatever its α.", "Here k is in the reciprocal vectors of the cell that is given.", "The remaining notes are on the crystal's structure and ground state.", "The gap in r²SCAN is typically 20 to 30% too narrow, by our tests."], "caution": "Some of these results are doubtful; see the notes after them.", "values": {"electron_frohlich_coupling": 6.48, "electron_polaron_binding_meV": null, "electron_polaron_mass_m_e": null, "hole_frohlich_coupling": 7.14, "hole_polaron_binding_meV": null, "hole_polaron_mass_m_e": null, "mean_longitudinal_polar_phonon_meV": 57}, "structure": {"cell": {"a": 7.64, "b": 9.894, "c": 7.206}, "sites": [["Ca", "4b", 0, 0.0883, 0.25], ["H", "8c", -0.0043, 0.3828, 0.5421], ["H", "8c", 0.1597, 0.4502, 0.2614], ["C", "8c", 0.0681, 0.3623, 0.6702], ["C", "8c", 0.1571, 0.2253, 0.6462], ["O", "8c", 0.0679, 0.1323, 0.5738], ["O", "8c", 0.1873, 0.2856, 0.2021], ["O", "8c", 0.2002, 0.4588, 0.7019]], "relaxed_in": "r²SCAN", "starting_structure": "a measured one from the Crystallography Open Database"}, "ground_state": {"method": "r²SCAN", "program": "dft", "energy_above_hull_meV_per_atom": 137, "magnetic_order": "none"}, "notes_on_the_results": {"notes": ["ε∞ is 2.71 and ε₀ is 5.50, and 1/ε∞ − 1/ε₀, as a mean over directions, is 0.188. The longitudinal polar modes that screen most lie between 24 and 202 meV. One mean stands for them only roughly.", "Electrons, at the zone-boundary point k = (0, 0, 0.5): the conductivity mass is 3.6, and α uses ⟨√m⟩² = 3.9, over 2 bands. Summed over the polar modes, α is 6.48, and with a mean phonon of 56 meV the length √(ħ/2mω) is 4.2 Å. The polaron is bound by 412 meV, and its mass is 43. The bands' mixing, which is left out, would make the polaron heavier. By direction and band, the masses run from about 2.3 to 21 or more, so one mass stands for them only roughly. The polaron's binding and mass count as no value, since so strongly coupled a carrier may well trap itself and hop, which a large polaron's model doesn't describe.", "Holes, at a point near k = (0.5, 0, 0): the conductivity mass is 4.5, and α uses ⟨√m⟩² = 4.9. Summed over the polar modes, α is 7.14, and with a mean phonon of 56 meV the length √(ħ/2mω) is 3.7 Å. The polaron is bound by 467 meV, and its mass is 85. The polaron's binding and mass count as no value, since so strongly coupled a carrier may well trap itself and hop, which a large polaron's model doesn't describe."]}, "run_times": {"this_property": ["r²SCAN DFPT Γ-point phonons, permittivity and Born charges with their ground state (30 atoms, 36 k-points, further k-points of its own for the field's response): 97 s on 16 vCPUs (Intel Xeon).", "r²SCAN single point with band energies, 2 runs (30 atoms, 36 k-points): 12 s (bands at 56 k-points) and 76 s (bands at 98 k-points) on 16 vCPUs (Intel Xeon).", "Together these used 49 vCPU-minutes."]}}